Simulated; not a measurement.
{"formula": "ScIn", "space_group": "P4/mmm", "property": "relaxed structure and formation energy", "method": {"name": "r²SCAN", "program": "dft", "known_error": "On alloys and other crystals with few anions or none in our tests, it missed measured formation enthalpies by 0.05 eV per atom and volumes by 1.5% on average. Its competing phases and elements may have used any of our builds. Put on one zero, their energies agreed within 0.13 meV per atom in nine of ten, but about one magnetic run in fifty ended in another state."}, "notes": ["A learned potential took the relaxation's first steps, and DFT finished it. No distortion of lower symmetry was looked for, except any that an order of spins or orbitals brings, so the crystal may be unstable against one.", "The hull is built from a list of measured and predicted phases of these elements, in the same method. Most of those were relaxed by a learned potential and then loosely by DFT, which in a few left the potential's cell as it was.", "In our tests the cohesive energies of 22 transition metals missed by 0.4 eV per atom on average, and a compound carries its elements' errors in proportion.", "The states at the Fermi level are averaged over about 0.1 eV.", "The formation energy is relative to hcp Sc (ferromagnetic in r²SCAN, unlike the real metal; the moments lower that metal by about 40 meV per Sc atom) and tetragonal In.", "The relaxed crystal is itself among the listed phases, one from the Materials Project."], "caution": "Some of these results are doubtful; see the notes after them.", "values": {"formation_energy_eV_per_atom": -0.556, "energy_above_hull_meV_per_atom": 0, "cohesive_energy_eV_per_atom": 3.77, "band_gap_eV": 0.0, "states_at_fermi_level_per_eV_per_atom": 0.54, "unenhanced_sommerfeld_coefficient_mJ_per_K2_per_mol_of_atoms": 1.27, "density_g_per_cm3": 5.96, "volume_Å3_per_atom": 22.27, "magnetic_order": "antiferromagnetic", "kind_of_order_is_decided_in_this_method": true, "net_moment_μB_per_formula_unit": 0.0, "dimensions_of_bonding": 3, "is_polar": false, "nearest_neighbours_Å": {"Sc–In": 3.14}, "neighbours": {"Sc": "8 In at 3.14 Å and 4 Sc at 3.20 Å [cuboctahedron]", "In": "8 Sc at 3.14 Å and 4 In at 3.20 Å [cuboctahedron]"}, "lowest_mixture_of_other_formulas": [{"formula": "Sc5In4", "space_group": "P6_3/mcm", "share_of_atoms": 0.643, "formation_energy_eV_per_atom": -0.499, "structure_is_by_analogy": true}, {"formula": "Sc2In3", "space_group": "P4/m", "share_of_atoms": 0.357, "formation_energy_eV_per_atom": -0.484, "structure_is_from": "Alexandria"}], "energy_above_that_mixture_meV_per_atom": -62}, "structure": {"cell": {"a": 3.197, "c": 4.359}, "sites": [["Sc", "1a", 0, 0, 0], ["In", "1d", 0.5, 0.5, 0.5]], "relaxed_in": "r²SCAN", "before_relaxation": {"source": "a calculated one from the Open Quantum Materials Database", "space_group": "Pm-3m", "cell": {"a": 3.545}, "sites": [["Sc", "1a", 0, 0, 0], ["In", "1b", 0.5, 0.5, 0.5]]}}, "notes_on_the_results": {"notes": ["The crystal's relaxation began in space group Pm-3m with 2 atoms in the primitive cell, and didn't keep that symmetry.", "Learned potentials relaxed some other structures of this formula and put them higher, and DFT didn't calculate them, so one may still be lower. The nearest are in space groups Pm-3m and Cmcm, and are estimated to lie about 40 and 90 meV per atom higher.", "Only some starts reach its moments, and DFT often gives such a metal moments that the real one lacks, so this one's may not be real.", "Against the structure on which the magnetic orders were first compared, the lowest one's relaxation strains the crystal by up to 20.6%."]}, "run_times": {"relaxation_and_ground_state": ["The learned potential PET-MAD, first guess at the structure, which DFT may not use (2 atoms): 18 s on 4 vCPUs (AMD EPYC).", "r²SCAN single point, 12 runs: from 3 s (2 atoms, 1,372 k-points, light settings) to 9 s (4 atoms, 864 k-points, spin-polarised, light settings) on 4 vCPUs (Intel Xeon), summing to 74 s.", "r²SCAN relaxation, 5 runs: from 8 s (2 atoms, 2,048 k-points, 5 steps) to 12 s (2 atoms, 4,394 k-points, 4 steps) on 4 vCPUs (Intel Xeon), summing to 52 s.", "r²SCAN relaxation, 2 runs (4 atoms, 2,744 k-points): 16 s (6 steps) and 28 s (spin-polarised, 10 steps) on 16 vCPUs (Intel Xeon).", "r²SCAN single point with band energies (4 atoms, 2,744 k-points, bands at 234 k-points, spin-polarised): 12 s on 16 vCPUs (Intel Xeon).", "Together these used 25 vCPU-minutes."]}}